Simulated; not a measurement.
{"formula": "Lu2CdS4", "space_group": "Fd-3m", "property": "surface energy and band edges", "of": {"face": "(1 1 0)", "termination": "half a plane of Lu, with S at 0.13 Å beneath it as cut"}, "method": {"name": "r²SCAN on a slab, with HSE06 for the band edges that are marked so", "program": "dft", "known_error": "In our tests on ten faces, ionisation energies were on average 0.4 eV off in HSE06 and 0.8 in r²SCAN, and up to 1.1 and 1.7 too low (MgO), and seven faces' affinities 0.3 and 0.4 eV off on average, and up to 0.9 and 1.2; the surface energy is untested."}, "notes": ["The band edges are the crystal's own, and leave out the face's states in the gap.", "The cut leaves half of one plane on each side, and a face that ends in a whole plane can have very different values.", "The cut breaks 6.9 Lu–S (2.68 Å) and 4.6 Cd–S (2.55 Å) bonds per nm², for the two new faces together.", "The slab is bare and stoichiometric. A learned potential (PET-OMat) chose its cut and starting positions, from which r²SCAN relaxed it, with its middle held. A reconstruction may have been missed.", "The remaining notes are on the crystal's structure and ground state.", "The gap in r²SCAN is typically 20 to 30% too narrow, by our tests."], "caution": "Some of these results are doubtful; see the notes after them.", "values": {"surface_energy_J_per_m2": 1.04, "ionisation_energy_eV": 5.52, "electron_affinity_eV": 3.95, "ionisation_energy_hse06_eV": 5.91, "electron_affinity_hse06_eV": 3.77, "gap_at_face_eV": 0.92, "filled_surface_states_above_valence_top_eV": 0.64, "tensile_surface_stress_averaged_over_directions_N_per_m": 0.0, "outer_atoms_move_out_from_slab_middle_A": {"Lu": -0.19}}, "structure": {"origin_choice": 2, "cell": {"a": 11.061}, "sites": [["Lu", "16c", 0, 0, 0], ["Cd", "8b", 0.375, 0.375, 0.375], ["S", "32e", 0.2418, 0.2418, 0.2418]], "relaxed_in": "r²SCAN", "starting_structure": "a measured one from the Crystallography Open Database", "slab": {"atoms": 140, "thickness_A": 19.6, "surface_cell": {"a": 11.06, "b": 15.64, "gamma": 90.0}}}, "ground_state": {"method": "r²SCAN", "program": "dft", "energy_above_hull_meV_per_atom": 0, "magnetic_order": "none"}, "notes_on_the_results": {"notes": ["Relaxing moves Cd atoms by up to 1.1 Å, so the values are of a face that has rearranged, and may no longer end as it was cut.", "Another cut of this face, which the learned potential puts about as low or lower, wasn't calculated to the end or failed a check.", "The remaining notes are on the crystal's structure and ground state.", "Learned potentials relaxed some other structures of this formula and put them higher, and DFT didn't calculate them, so one may still be lower."]}, "run_times": {"this_property": ["The learned potential PET-OMat, first guess at the structure, which DFT may not use (14 atoms): 11 s on 4 vCPUs (AMD EPYC).", "The learned potential PET-OMat, screening and relaxations of candidate slabs, 3 runs (at most 128 atoms): from 76 s (1 face) to 6.9 min (8 faces) on 16 vCPUs, summing to 9.8 min.", "r²SCAN single point, 13 runs: from 40 s (84 atoms, 2 k-points, cell with vacuum) to 7.0 min (84 atoms, 28 k-points, cell with vacuum) on 16 vCPUs (Intel Xeon), summing to 30 min.", "r²SCAN single point, 8 runs: from 20 s (28 atoms, 24 k-points) to 3.9 min (14 atoms, 595 k-points) on 4 vCPUs, summing to 12 min.", "r²SCAN relaxation in a fixed cell (56 atoms, 6 k-points, cell with vacuum, 6 steps): 3.5 min on 4 vCPUs (Intel Xeon Platinum 8488C).", "r²SCAN relaxation in a fixed cell, 5 runs (cell with vacuum): from 89 s (56 atoms, 6 k-points, 7 steps) to 12 min (84 atoms, 6 k-points, 15 steps) on 16 vCPUs (Intel Xeon), summing to 20 min.", "r²SCAN single point with band energies, 3 runs (cell with vacuum): from 3.2 min (84 atoms, 6 k-points, bands at 14 k-points) to 8.2 min (140 atoms, 4 k-points, bands at 12 k-points) on 16 vCPUs (Intel Xeon), summing to 17 min.", "r²SCAN single point with band energies (14 atoms, 3×3×3 k-mesh, bands at 1 k-point): 7 s on 4 vCPUs (Intel Xeon).", "HSE06 single point, 4 runs: from 13 s (14 atoms, 3×3×3 k-mesh) to 5.6 min (84 atoms, 2 k-points, cell with vacuum) on 16 vCPUs (Intel Xeon), summing to 12 min.", "Together these used 25 vCPU-hours.", "These runs were for 5 cuts of its faces together."]}}